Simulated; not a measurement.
{"property": "cleavage", "host": "VN", "host_structure": "rock-salt", "plane": "(1 0 0)", "series": ["The cleavage of rock-salt VN", "The cleavage of rock-salt crystals on (1 0 0)"], "definition": "The work of separation is the energy to part the crystal at a cut, per unit area, and so is the sum of the two new faces' energies. The rigid one moves the two sides apart with no atom relaxed, and the traction is its slope with the opening. The cut is the one with the lowest relaxed work that was found in the plane's own cell, and the lowest work also counts any wider cell that was searched. Griffith's toughness is the stress intensity at which a sharp mode-I crack on this plane releases the lowest work, by anisotropic elasticity in plane strain. It is given as a range over the directions of the crack's front. It leaves out lattice trapping and plastic flow, so a ductile metal's real toughness is far higher. The z axis is the plane's normal, so a slab's upper face is (1 0 0).", "method": "r²SCAN in VASP 6.6.1 (a patched build), on 16 atoms that are 16.4 Å thick, in a cell of 2.90 × 2.90 Å, with about 12.5 Å of vacuum once they're apart. The learned potential PET-MAD ranked 2 cuts of the plane's own cell, and searched the lowest for other forms, in 34 relaxations from shakes and bursts of heat. It searched 2 doubled cells and the 2×2 one likewise, for reconstructions and stepped cuts, in 1222 more. r²SCAN then relaxed the starts that are listed, and every value and structure here is DFT's. No atom was added or removed, and a reconstruction of a longer period would be missed. Forms in which N or O pairs as in a molecule were left out, where there was any other. Proposed forms in which a layer peels off were left out, since in a metastable crystal they begin another phase. So were clean faces on which the search's heat or hard shakes had put an atom on another element's site, or sunk one metal below another, which takes diffusion. The slab's middle, with 4 of its atoms, was held as in the crystal. The rest was relaxed on 98 k-points, and the energy is on 256 k-points, with Methfessel–Paxton smearing of 0.2 eV and, where its faces differ, a dipole correction. A relaxation had that only if the slab has a gap and its two vacuum levels differ by over 1 eV. The closed cell has the same points in the plane, and its cut was opened by lengthening its third vector, with fewer points along that as it opens, which can move the curve's tail by up to 3% of the work. All values are from plane waves to 600 eV and the PAW datasets V_sv_GW and N_GW_new. Stresses were corrected for the basis's Pulay stress. The clean cells were run without spin. PBEsol, RPBE and r²SCAN+rVV10 repeated the key energies, and the traction at r²SCAN's peak, as single points on its structures, strained to their own lattices, but for r²SCAN+rVV10, which is on r²SCAN's. The other functionals had the starting moments of r²SCAN's magnetic states, and tried no others. Bader's charges are from critic2. Neighbours are listed out to 2.50 Å, or to 1.22 times the nearest one's distance if that is more, and gaps are those on the k-mesh. There is no spin–orbit coupling, zero-point motion or temperature.", "known_errors": "The main method missed its check against published measurements, most of them taken from abstracts or at second hand: Griffith's toughness was off by 64% (1.3 MPa√m) at the median of 12 measured planes of metallic crystals, and too low in 9, as plastic flow adds to the real one, and the order was right in 60% of the pairs whose measurements differ by over 30%. The plane of lowest toughness was one that is seen to cleave most readily in 36 of 47 crystals. In a sample of planes, a finer k-mesh or a thicker slab moved the work by under 1%, but by 3% where a face reconstructs deeply. Single points in a second code, our DFT code, on the same structures gave most works within 2%, and all within about 4%. With dispersion a slab still attracts its images: twice the vacuum raised such functionals' works by up to 0.013 J/m², which is 3% of a layered crystal's. A harder search of the wider cells was then added wherever a wider form competes, except in metallic elements, but such a plane may have a still lower one. The traction is that of the cut of the lowest rigid work, and on the learned potential another cut's peak is over 10% lower in 4% of planes.", "doubts": ["Some of these results are doubtful; see the notes after them."], "rigid_work_of_separation_J_per_m2": {"r2SCAN": 3.2, "PBEsol": 3.22, "RPBE": 2.25, "r2SCAN+rVV10": 3.9}, "relaxed_work_of_separation_J_per_m2": {"r2SCAN": 1.799, "PBEsol": 1.85, "RPBE": 0.878, "r2SCAN+rVV10": 2.52}, "relaxed_work_of_separation_in_a_wider_cell_J_per_m2": {"r2SCAN": 1.701, "PBEsol": 1.858, "RPBE": 0.85, "r2SCAN+rVV10": 2.41}, "agreement_on_the_lowest_work": "The methods span 1.56 J/m², or 92% of their mean size.", "peak_traction_GPa": {"r2SCAN": 30.3, "PBEsol": 31.9, "RPBE": 25.2, "r2SCAN+rVV10": 32.4}, "agreement_on_the_traction": "The methods span 7.2 GPa, or 24% of their mean size.", "opening_at_the_peak_r2SCAN_ang": 0.3, "Griffith_toughness_r2SCAN_MPa_sqrt_m": [0.93, 0.94], "stiffness_along_the_normal_r2SCAN_GPa": 652, "cut": {"bonds_broken_in_the_cell": "2 V–N of 2.05 Å", "outermost_atoms": "1 V + 1 N on both faces", "gap_between_its_atomic_planes_ang": 2.05, "bonds_broken_per_nm2": 23.8, "rigid_work_per_broken_bond_r2SCAN_eV": 0.84}, "perfect_crystal_r2SCAN": {"space_group": "Fm-3m (225)", "conventional_cell_to_which_the_indices_refer": {"a_ang": 4.099}, "atoms": [{"element": "V", "neighbours_ang": "6 N at 2.050", "bader_charge_e": 1.69}, {"element": "N", "neighbours_ang": "6 V at 2.050", "bader_charge_e": -1.69}]}, "rigid_opening_r2SCAN": {"columns": ["opening_ang", "energy_J_per_m2", "traction_GPa"], "rows": ["0 | 0.0 | 0.22", "0.15 | 0.211 | 23.8", "0.3 | 0.63 | 30.3", "0.45 | 1.077 | 28.8", "0.6 | 1.48 | 24.6", "0.8 | 1.903 | 17.8", "1.05 | 2.263 | 11.3", "1.4 | 2.564 | 6.45", "1.9 | 2.809 | 3.76", "2.6 | 3.007 | 2.1", "3.6 | 3.14 | 0.71", "apart | 3.196 | –"]}, "starts_on_the_coarser_mesh_r2SCAN": [{"start": "the rigid cut", "work_J_per_m2": 1.8, "ended": "as the one given"}, {"start": "the potential's lowest", "work_J_per_m2": 1.8}, {"start": "a shake of the best", "work_J_per_m2": 1.8}, {"start": "the potential's lowest", "cells": 4, "work_J_per_m2": 1.7, "ended": "as the one given"}, {"start": "the potential's lowest", "cells": 2, "work_J_per_m2": 1.72}], "relaxed_slab_r2SCAN": {"work_function_eV": 3.7, "outermost_atoms_of_either_face": [{"element": "N", "depth_ang": 0.0, "moved_outwards_ang": 0.15, "moved_sideways_ang": 0.0, "neighbours_ang": "4 V at 2.066, 1 V at 2.086", "bader_charge_e": -1.62}, {"element": "V", "depth_ang": 0.26, "moved_outwards_ang": -0.11, "moved_sideways_ang": 0.0, "neighbours_ang": "1 N at 1.929, 4 N at 2.066", "bader_charge_e": 1.66}, {"element": "V", "depth_ang": 2.09, "moved_outwards_ang": 0.11, "moved_sideways_ang": 0.0, "neighbours_ang": "4 N at 2.052, 1 N at 2.086, 1 N at 2.128", "bader_charge_e": 1.63}, {"element": "N", "depth_ang": 2.19, "moved_outwards_ang": 0.01, "moved_sideways_ang": 0.0, "neighbours_ang": "1 V at 1.929, 4 V at 2.052, 1 V at 2.143", "bader_charge_e": -1.67}], "structure": {"cell_ang": [[2.899, 0.0, 0.0], [0.0, 2.899, 0.0], [0.0, 0.0, 26.8]], "atoms_ang": ["V 2.899 2.899 6.361", "N -1.449 1.449 6.102", "V 4.348 4.348 8.188", "N 0.000 2.899 8.291", "V 5.797 5.797 10.434", "N 1.449 4.348 10.316", "V 7.247 7.247 12.399", "N 2.899 5.797 12.399", "V 8.696 8.696 14.449", "N 4.348 7.247 14.449", "V 10.145 10.145 16.414", "N 5.797 8.696 16.532", "V 11.595 11.595 18.660", "N 7.247 10.145 18.557", "V 13.044 13.044 20.487", "N 8.696 11.595 20.746"]}}, "slab_in_the_wider_cell_r2SCAN": {"cell": "5.80 × 5.80 Å", "sort": "a reconstruction of the same cut", "work_function_eV": {"upper_face": 3.63, "lower_face": 3.67}, "outermost_atoms_of_the_upper_face": [{"element": "N", "depth_ang": 0.0, "neighbours_ang": "3 V at 2.020, 1 V at 2.035, 1 V at 2.125", "bader_charge_e": -1.61}, {"element": "N", "depth_ang": 0.01, "neighbours_ang": "2 V at 2.020, 2 V at 2.032, 1 V at 2.121", "bader_charge_e": -1.61}, {"element": "N", "depth_ang": 0.22, "neighbours_ang": "2 V at 2.054, 1 V at 2.085, 1 V at 2.163, 1 V at 2.178", "bader_charge_e": -1.6}, {"element": "N", "depth_ang": 0.23, "neighbours_ang": "1 V at 2.051, 1 V at 2.063, 1 V at 2.082, 2 V at 2.173", "bader_charge_e": -1.6}, {"element": "V", "depth_ang": 0.35, "neighbours_ang": "1 N at 1.904, 2 N at 2.020, 1 N at 2.063, 1 N at 2.178", "bader_charge_e": 1.66}], "outermost_atoms_of_the_lower_face": [{"element": "N", "depth_ang": 0.0, "neighbours_ang": "4 V at 2.033, 1 V at 2.118", "bader_charge_e": -1.62}, {"element": "N", "depth_ang": 0.0, "neighbours_ang": "4 V at 2.030, 1 V at 2.121", "bader_charge_e": -1.62}, {"element": "N", "depth_ang": 0.16, "neighbours_ang": "2 V at 2.061, 1 V at 2.068, 2 V at 2.138", "bader_charge_e": -1.61}, {"element": "N", "depth_ang": 0.17, "neighbours_ang": "1 V at 2.054, 2 V at 2.070, 2 V at 2.143", "bader_charge_e": -1.6}, {"element": "V", "depth_ang": 0.33, "neighbours_ang": "1 N at 1.924, 2 N at 2.030, 1 N at 2.071, 1 N at 2.138", "bader_charge_e": 1.65}], "structure": {"cell_ang": [[5.797, 0.0, 0.0], [0.0, 5.797, 0.0], [0.0, 0.0, 26.8]], "atoms_ang": ["V 2.868 2.833 6.399", "N -1.447 1.477 6.064", "V 4.353 4.448 8.279", "N -0.071 2.889 8.315", "V 5.926 5.825 10.441", "N 1.449 4.292 10.346", "V 7.247 7.247 12.399", "N 2.899 5.797 12.399", "V 8.696 8.696 14.449", "N 4.348 7.247 14.449", "V 10.144 9.980 16.392", "N 5.865 8.700 16.540", "V 11.629 11.525 18.494", "N 7.301 10.123 18.540", "V 13.097 13.133 20.446", "N 8.701 11.624 20.568", "V 2.928 5.864 6.396", "N -1.447 4.369 6.227", "V 4.350 7.124 8.177", "N 0.076 5.807 8.317", "V 5.668 8.681 10.417", "N 1.452 7.326 10.310", "V 7.247 10.145 12.399", "N 2.899 8.696 12.399", "V 8.696 11.595 14.449", "N 4.348 10.145 14.449", "V 10.152 13.200 16.402", "N 5.722 11.591 16.471", "V 11.577 14.577 18.680", "N 7.190 13.069 18.545", "V 12.991 15.865 20.443", "N 8.699 14.545 20.794", "V 5.833 2.831 6.398", "N 1.452 1.420 6.061", "V 7.248 4.251 8.277", "N 2.975 2.891 8.315", "V 8.569 5.822 10.441", "N 4.351 4.419 10.348", "V 10.145 7.247 12.399", "N 5.797 5.797 12.399", "V 11.595 8.696 14.449", "N 7.247 7.247 14.449", "V 13.050 10.253 16.465", "N 8.631 8.690 16.538", "V 14.453 11.670 18.487", "N 10.096 10.151 18.522", "V 15.891 13.124 20.435", "N 11.588 11.568 20.578", "V 5.771 5.863 6.396", "N 1.452 4.328 6.222", "V 7.250 7.362 8.178", "N 2.828 5.805 8.317", "V 8.827 8.686 10.415", "N 4.348 7.173 10.314", "V 10.145 10.145 12.399", "N 5.797 8.696 12.399", "V 11.595 11.595 14.449", "N 7.247 10.145 14.449", "V 13.041 12.934 16.477", "N 8.774 11.592 16.469", "V 14.513 14.412 18.677", "N 10.195 13.039 18.521", "V 16.006 15.856 20.436", "N 11.599 14.443 20.800"]}}, "notes_on_the_results": {"doubts": ["In r²SCAN this structure is unstable, or nearly so, even with no load: its lowest phonon is 8.68i THz at q = (1, 0, 0), and its stiffness's least eigenvalue 149 GPa. So the values are those of a crystal that may distort only as far as its cell and symmetry allow.", "The narrow slab's relaxation reaches its held middle, whose bonds changed by up to 4.1% and whose forces reach 0.6 eV/Å. So a thicker slab may give a lower work.", "The wider slab's relaxation reaches its held middle, whose bonds changed by up to 4.8% and whose forces reach 0.8 eV/Å. So a thicker slab may give a lower work.", "A relaxation ended before it had converged.", "This crystal is nearly an antiferromagnet in r²SCAN. "]}, "run_times": ["r²SCAN relaxation of the crystal, in VASP (2 atoms): 240 s on 16 vCPUs (AMD EPYC).", "a search of cuts and their faces on the learned potential PET-MAD (16 atoms): 99 s on 16 vCPUs (Intel Xeon).", "r²SCAN relaxation of a slab, in VASP, 2 runs (16 atoms): 1,414 to 1,704 s each on 16 vCPUs (AMD EPYC).", "r²SCAN relaxation of a slab, from a shake, in VASP (16 atoms): 1,984 s on 16 vCPUs (AMD EPYC).", "r²SCAN single point of the closed cell, in VASP (16 atoms): 546 s on 16 vCPUs (AMD EPYC).", "r²SCAN single point of a slab, in VASP, 2 runs (16 atoms): 389 to 579 s each on 16 vCPUs (AMD EPYC, Intel Xeon).", "r²SCAN single point of a partly opened cut, in VASP, 10 runs (16 atoms): 415 to 796 s each on 16 vCPUs (AMD EPYC, Intel Xeon).", "PBEsol relaxation of the crystal, in VASP (2 atoms): 30 s on 16 vCPUs (AMD EPYC).", "PBEsol single point of the closed cell, in VASP (16 atoms): 365 s on 16 vCPUs (AMD EPYC).", "PBEsol single point of a slab, in VASP, 2 runs (16 atoms): 401 to 484 s each on 16 vCPUs (AMD EPYC).", "PBEsol single point of a partly opened cut, in VASP (16 atoms): 2,580 s on 16 vCPUs (AMD EPYC).", "RPBE relaxation of the crystal, in VASP (2 atoms): 35 s on 16 vCPUs (Intel Xeon).", "RPBE single point of the closed cell, in VASP (16 atoms): 353 s on 16 vCPUs (AMD EPYC).", "RPBE single point of a slab, in VASP, 2 runs (16 atoms): 415 to 541 s each on 16 vCPUs (AMD EPYC).", "RPBE single point of a partly opened cut, in VASP (16 atoms): 325 s on 16 vCPUs (Intel Xeon).", "r²SCAN+rVV10 single point of the closed cell, in VASP (16 atoms): 628 s on 16 vCPUs (AMD EPYC).", "r²SCAN+rVV10 single point of a slab, in VASP, 2 runs (16 atoms): 383 to 467 s each on 16 vCPUs (AMD EPYC, Intel Xeon).", "r²SCAN+rVV10 single point of a partly opened cut, in VASP (16 atoms): 538 s on 16 vCPUs (AMD EPYC).", "a search of faces in a wider cell on the learned potential PET-MAD, 6 runs (32 to 64 atoms): 328 to 1,287 s each on 16 vCPUs (AMD EPYC, Intel Xeon).", "r²SCAN relaxation of a slab, in VASP, 9 runs (32 to 64 atoms): 468 to 10,077 s each on 32 vCPUs (AMD EPYC, Intel Xeon).", "r²SCAN single point of a slab, in VASP, 2 runs (64 atoms): 2,167 to 8,498 s each on 32 vCPUs (AMD EPYC).", "PBEsol single point of a slab, in VASP, 2 runs (64 atoms): 5,670 to 7,551 s each on 32 vCPUs (AMD EPYC).", "RPBE single point of a slab, in VASP, 2 runs (64 atoms): 2,237 to 8,029 s each on 32 vCPUs (AMD EPYC).", "r²SCAN+rVV10 single point of a slab, in VASP, 2 runs (64 atoms): 2,384 to 9,212 s each on 32 vCPUs (AMD EPYC).", "r²SCAN phonons and stiffness of the unstrained crystal, in VASP (32 atoms): 2,431 s on 32 vCPUs (AMD EPYC)."]}